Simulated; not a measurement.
{"formula": "CuAl2O4", "space_group": "Fd-3m", "property": "a calculation that gave no result", "of": {"calculation": "a search for hops corrected in HSE06", "settings": {"ion": "O", "by": "vacancy", "directions": 1}}, "method": {"name": "a search for hops corrected in HSE06, for the crystal as relaxed in r²SCAN", "program": "dft"}, "notes": ["The remaining notes are on the crystal's structure and ground state.", "A real form can lie above another if it is made at high pressure or temperature. DFT can also misrank two forms, as r²SCAN puts rutile above anatase, and hcp Co above bcc.", "r²SCAN can choose the wrong magnetic order, or give one to a crystal that really has none."], "caution": "The crystal's structure or ground state is in some doubt; see the notes after the results.", "structure": {"origin_choice": 2, "cell": {"a": 8.079}, "sites": [["Cu", "8a", 0.125, 0.125, 0.125], ["Al", "16d", 0.5, 0.5, 0.5], ["O", "32e", 0.2643, 0.2643, 0.2643]], "relaxed_in": "r²SCAN", "starting_structure": "a calculated one from the Materials Project"}, "ground_state": {"method": "r²SCAN", "program": "dft", "energy_above_hull_meV_per_atom": 73, "magnetic_order": "antiferromagnetic"}, "notes_on_the_results": {"notes": ["No barrier is given for O by vacancies, since in the vacancy's supercell, atoms over 4.5 Å from the vacancy ended with their orbitals filled otherwise than in the perfect crystal. The search ran in the learned potential PET-OMat, in a supercell of 112 atoms that repeats every 11.4 Å, with the crystal's lattice held. The vacancy is made by removing O²⁻, against a uniform background charge. The lattice is r²SCAN's, and HSE06's own could give another barrier. r²SCAN by the DFT code ran first, and put the saddle that seems to limit the path at 0.64 eV, with no correction for the cell's size. That isn't HSE06's value. Energies are counted from the vacancy's lowest form, and the potential's values, in the same supercell, are in brackets. Those values and all of the potential's other figures below come from structures that the potential relaxed and DFT didn't. The hop calculated in HSE06 is one of 2.87 Å, with its saddle at 0.65 eV (0.93). The potential's own energies, on structures that it relaxed and DFT didn't, give 0.93 eV in this supercell. Taken as they stand, DFT's give a path in all three directions at 0.65 eV. That figure fails a check, so it may be far off, and doesn't count as a value. In the supercell the potential has 0.93 eV for the saddle that limits its own easiest path, and on the same structures, with no atom moved, a second potential, MACE-MPA-0, has 1.14 eV.", "The remaining notes are on the crystal's structure and ground state.", "Another structure of this formula, one from the Materials Project in space group Cm, lies 8 meV per atom below the crystal.", "A distortion to a lower symmetry strains the crystal by up to 2.4% and shifts atoms by up to 0.05 Å, which is averaged out in the structure that is given.", "Without a U, the gap in r²SCAN of a compound with moments on an open d shell can be several times too narrow."]}, "run_times": {"this_calculation": ["PBEsol+U single point, 2 runs (28 atoms, 15 k-points, spin-polarised): 10 s each on 4 vCPUs (AMD EPYC).", "PBEsol+U search for the lowest filling of the orbitals (28 atoms, 15 k-points, spin-polarised, light settings): 44 s on 4 vCPUs (AMD EPYC).", "HSE06 single point, 2 runs (28 atoms, 15 k-points, spin-polarised): 1.9 to 2.9 min each on 16 vCPUs (AMD EPYC).", "HSE06 single point, 5 runs (111 atoms, 4 k-points, spin-polarised, charged cell): 77 min to 2.1 h each on 32 vCPUs (AMD EPYC), summing to 7.7 h.", "r²SCAN single point (28 atoms, 15 k-points, spin-polarised): 11 s on 4 vCPUs (AMD EPYC).", "r²SCAN single point, 13 runs (111 atoms, 4 k-points, spin-polarised, charged cell): 32 s to 2.1 min each on 16 vCPUs (AMD EPYC), summing to 13 min.", "The learned potential PET-OMat, relaxations and nudged elastic bands for a vacancy's hops, then single points of the smaller cell in MACE-MPA-0 (111 atoms, at least 2 paths, minima and saddles relaxed again with 223 atoms): 2.4 min on 16 vCPUs (Intel Xeon).", "The learned potential PET-OMat, finite-difference Hessian to precondition DFT's steps, 2 runs (111 atoms): 3.4 to 3.5 min each on 4 vCPUs (AMD EPYC).", "Together these used 252 vCPU-hours."]}}